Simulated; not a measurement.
{"formula": "SrCoAsO6", "space_group": "P312", "property": "Bader charges", "method": {"name": "r²SCAN+U (U = 2.3 eV on Co), with Bader's analysis of the density", "program": "our DFT code", "known_error": "In our tests on over 100 crystals, our DFT code's and VASP's mean charges of an element differed by 0.01 e in the median, and by about 0.3 e at most, in perchlorates, where our DFT code's match a calculation with all the electrons."}, "notes": ["A Bader charge is not an oxidation state: in a salt it's usually smaller, and in an alloy it also counts how the atoms share the space.", "Our own script averages the atoms' charges, and gives any maximum of the density on a bond between two like atoms of a non-metal or metalloid to those atoms.", "The remaining notes are on the crystal's structure and ground state.", "In our tests on oxides, the gap in r²SCAN with a U missed measured ones by 0.5 eV on average, and was about as often too wide as too narrow.", "r²SCAN+U can choose the wrong magnetic order, or give one to a crystal that really has none."], "structure": {"cell": {"a": 4.875, "c": 5.413}, "sites": [["Sr", "1a", 0, 0, 0], ["Co", "1d", "1/3", "2/3", 0.5], ["As", "1f", "2/3", "1/3", 0.5], ["O", "6l", 0.3896, 0.0032, 0.3073]], "relaxed_in": "r²SCAN+U (U = 2.3 eV on Co)", "starting_structure": "a calculated one from the Alexandria database"}, "values": {"mean_charges_e": {"Sr": 1.72, "Co": 1.79, "As": 2.88, "O": -1.06}, "mean_basin_volumes_Å3": {"Sr": 17.4, "Co": 6.4, "As": 5.8, "O": 13.6}}, "ground_state": {"method": "r²SCAN+U", "program": "our DFT code", "energy_above_hull_meV_per_atom": 136, "magnetic_order": "antiferromagnetic"}, "run_times": {"this_property": ["Our DFT code, r²SCAN+U single point with Bader charges (18 atoms, 224 k-points, spin-polarised): 47 s on 16 vCPUs (AMD EPYC)."]}}